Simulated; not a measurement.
{"formula": "NaBr", "space_group": "Fm-3m", "property": "sound speeds, the Debye temperature, and rough estimates of the thermal conductivity", "method": {"name": "Christoffel's equation for sound, starting from the crystal as relaxed in AM05", "program": "VASP 6.6.1", "run_in": "AM05", "by_quantity": ["Debye temperature, longitudinal speed of sound, transverse speed of sound: AM05, from the elastic constants"], "in_general": "The elastic constants, from strained cells in the ground state's own method, give the speeds and the Debye temperature. Cahill's model gives the conductivity of a glass, and Slack's formula a rough one for the crystal, with no scattering calculated and the anharmonicity guessed from Poisson's ratio. In our test on 51 measured crystals, with r²SCAN's elastic constants, Slack's was typically off by a factor of 2.6, either way. The ground state's own program gives the stresses. Our own scripts fit the elastic constants to them, and apply the published formulas."}, "structure": {"cell": {"a": 6.016}, "sites": [["Na", "4a", 0, 0, 0], ["Br", "4b", 0.5, 0.5, 0.5]], "relaxed_in": "AM05", "starting_structure": "a measured one from the Crystallography Open Database"}, "values": {"longitudinal_sound_speed_of_a_polycrystal_in_km/s": 3.25, "shear_sound_speed_of_a_polycrystal_in_km/s": 1.87, "Debye_mean_of_the_sound_speeds_in_km/s": 2.07, "highest_sound_speed_in_any_direction_in_km/s": 3.44, "lowest_sound_speed_in_any_direction_in_km/s": 1.73, "acoustic_impedance_of_a_polycrystal_in_MRayl": 10.2, "Debye_temperature_from_the_elastic_constants_in_K": 205, "least_lattice_thermal_conductivity_at_300_K_by_Cahill's_model_in_W/(m_K)": 0.42, "lattice_thermal_conductivity_at_300_K_by_Slack's_formula_in_W/(m_K)": 4.0}, "notes_on_the_results": {"notes": ["Sound, from the elastic constants by VASP's AM05: in a polycrystal 3.25 km/s lengthwise and 1.87 in shear, from a bulk modulus of 18.4 GPa, a shear modulus of 11.0 GPa and a density of 3.14 g/cm³. Its acoustic impedance is 10.2 MRayl.", "The three waves' speeds in km/s are 3.44, 1.73 and 1.73 along a. Over all directions they range from 1.73 to 3.44.", "Debye temperature: 205 K, from a mean speed of 2.07 km/s, which is over the single crystal's directions and weights the slowest waves most.", "Cahill's model gives 0.42 W/(m K) at 300 K for the conductivity that its lattice would have as a glass, which is roughly the least that it could have.", "Slack's formula gives 4 W/(m K) at 300 K, for 2 atoms in the primitive cell and a Grüneisen parameter of 1.50, which is only guessed from Poisson's ratio, 0.25. No scattering of phonons was calculated."]}, "run_times": {"this_calculation": ["The learned potential PET-OMat, finite-difference Hessian to precondition DFT's relaxation, 2 runs (2 atoms): 1 s each on 4 vCPUs (AMD EPYC).", "VASP, AM05 relaxation in a fixed cell for the elastic constants, 2 runs (2 atoms, 7×7×7 k-mesh, 1 step): 10 s each on 16 vCPUs (Intel Xeon).", "Together these used 5.5 vCPU-minutes."]}}